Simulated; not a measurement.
{"formula": "BiRuSbO6", "space_group": "P-31c", "property": "Mössbauer parameters", "of": {"nucleus": "121Sb"}, "method": {"name": "r²SCAN", "program": "dft", "known_error": "In our tests its isomer shifts missed 16 measured ones by 0.5 mm/s on average, and its quadrupole couplings missed 83 measured ones of various elements, three of them Sb's, by 10% in the median."}, "notes": ["The parameters are for atoms at rest. Velocities are for the γ ray of 37.13 keV. The coupling is eQVzz, for the ground level's tabulated quadrupole moment Q of −543 mb (Stone, IAEA, INDC(NDS)-0833, 2021).", "The hyperfine field rests on the calculated magnetic order, leaves out its orbital and dipolar parts, and isn't given as a value. At Sb in Pd₂MnSb it was 15% too large (Phys. Rev. C 13, OSTI 7362589).", "The isomer shift is against InSb, from the density at the nucleus by a straight line that is fitted to the measured shifts of 16 sites. In our tests that line put InSb itself at +0.47 mm/s, and not at zero. How well it ranks similar crystals hasn't been tested.", "Spin–orbit coupling is left out, which can move the gradients at and beside Bi and Sb. In our tests it moved some heavy elements' by next to nothing, and Bi's in Bi₂Se₃ by over half.", "The gradients are those of the magnetic state, whose order, uneven filling of the orbitals or slight distortion can give a site a gradient or an asymmetry that the structure's symmetry forbids.", "The remaining notes are on the crystal's structure and ground state.", "The ground state's two gaps alone don't show whether spin–orbit coupling has inverted the bands.", "With spin–orbit coupling a gap in r²SCAN is usually too narrow, unless the bands are inverted, so it needn't be nearer the real one than the gap without.", "The magnetic orders were compared without spin–orbit coupling, which is strong on Ru, and can change which is lowest.", "r²SCAN can choose the wrong magnetic order, or give one to a crystal that really has none."], "caution": "The crystal's structure or ground state is in some doubt; see the notes after the results.", "structure": {"cell": {"a": 5.279, "c": 9.874}, "sites": [["Bi", "2b", 0, 0, 0], ["Ru", "2c", "1/3", "2/3", 0.25], ["Sb", "2d", "2/3", "1/3", 0.25], ["O", "12i", 0.0002, 0.3682, 0.1401]], "relaxed_in": "r²SCAN", "starting_structure": "a calculated one from the Alexandria database"}, "values": {"sites": {"Sb": {"isomer_shift_mm_per_s": 6.56, "quadrupole_coupling_mm_per_s": -2.22, "Vzz_1e21_V_per_m2": 5.07, "asymmetry": 0, "Vzz_axis": "along c", "contact_hyperfine_field_T": null}}}, "ground_state": {"method": "r²SCAN", "program": "dft", "energy_above_hull_meV_per_atom": 69, "magnetic_order": "antiferromagnetic"}, "notes_on_the_results": {"notes": ["At Sb the calculation gives a contact hyperfine field of zero.", "By Löwdin's projections, Sb's valence shell holds 1.06 s and 1.77 p electrons, of which the p orbital along the axis of Vzz holds 0.57 electrons, and the two across it 0.60 each on average. These counts move charge from anions to cations, so they compare only between sites with like neighbours, and to about 0.03 electron. In our tests an imbalance of under 0.2 electron followed the gradient poorly. In a few test crystals an s electron was worth about −19 mm/s of shift, and a p electron +1.", "The remaining notes are on the crystal's structure and ground state.", "Without a U, the gap in r²SCAN of a compound with moments on an open d shell can be several times too narrow."]}, "run_times": {"this_property": ["r²SCAN single point with electric field gradients (18 atoms, 196 k-points, spin-polarised): 22 s on 16 vCPUs (AMD EPYC).", "r²SCAN single point (18 atoms, 196 k-points, spin-polarised): 33 s on 16 vCPUs (AMD EPYC).", "Together these used 15 vCPU-minutes."]}}